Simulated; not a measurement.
{"formula": "Mg2ZrNb3N6", "space_group": "C2/m", "property": "Bader charges", "method": {"name": "r²SCAN, with Bader's analysis of the density", "program": "our DFT code", "known_error": "In our tests on over 100 crystals, our DFT code's and VASP's mean charges of an element differed by 0.01 e in the median, and by about 0.3 e at most, in perchlorates, where our DFT code's match a calculation with all the electrons."}, "notes": ["A Bader charge is not an oxidation state: in a salt it's usually smaller, and in an alloy it also counts how the atoms share the space.", "Our own script averages the atoms' charges, and gives any maximum of the density on a bond between two like atoms of a non-metal or metalloid to those atoms.", "Electrons between the atoms, as in an electride, count as an atom's unless the density has a maximum there."], "structure": {"cell": {"a": 5.349, "b": 9.266, "c": 5.481, "beta": 108.62}, "sites": [["Mg", "4g", 0, 0.335, 0], ["Zr", "2a", 0, 0, 0], ["Nb", "2d", 0, 0.5, 0.5], ["Nb", "4h", 0, 0.1817, 0.5], ["N", "4i", 0.2512, 0, 0.7379], ["N", "8j", 0.2499, 0.3303, 0.7553]], "relaxed_in": "r²SCAN", "starting_structure": "a calculated one from the Alexandria database"}, "values": {"mean_charges_e": {"Mg": 1.73, "Zr": 2.19, "Nb": 1.94, "N": -1.91}, "mean_basin_volumes_Å3": {"Mg": 4.5, "Zr": 10.7, "Nb": 10.9, "N": 12.7}}, "ground_state": {"method": "r²SCAN", "program": "our DFT code", "energy_above_hull_meV_per_atom": 94, "magnetic_order": "none"}, "run_times": {"this_property": ["Our DFT code, r²SCAN single point with Bader charges (12 atoms, 9×9×9 k-mesh): 14 s on 16 vCPUs (Intel Xeon)."]}}